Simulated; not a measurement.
{"material": "amorphous B₀.₈Hf₀.₂O₁.₆ on GaN", "family": "amorphous insulators on GaN and silicon carbide", "design": {"channel": "GaN", "host": "B", "guest": "Hf", "share": 0.2, "nitrogen": 0}, "what": "one periodic stack of amorphous B₀.₈Hf₀.₂O₁.₆ and GaN(0001), with two interfaces", "formula": "Ga120Hf10B40H18N120O89", "method": "Quenched from the melt with the learned potential PET-MAD, and partly relaxed in r²SCAN with the channel's inner planes held. The barriers use this stack's line-up, HSE06 edges for the channel, and dielectric-dependent PBE0 edges for the vibrating glass. The channel is two mirrored halves, whose backs are capped with hydrogen and face each other across a gap.", "check_against_measurements": {"summary": "Barriers for holes were compared with 18 photoemission values from three groups, mostly of simple oxides on GaN. A change of insulator within one group's values was 0.63 eV off, against 1.03 eV for predicting no change, but among the metal oxides alone it was hardly better than predicting no change. Barriers for electrons failed the same check (1.6 eV off, no better than no change), and oxynitrides, the interface's own dipole and the other properties are unchecked.", "properties": {"barrier for holes": {"bar": "missed, with an error in a change of 0.63 eV, where 0.5 was allowed and predicting no change gives 1.03", "least_change_taken_as_resolved": "0.65 eV"}}, "failed": {"barrier for electrons": "an error in a change of 1.63 eV, against a bar of 0.50 and 1.60 for predicting no change"}}, "known_limit": "Against 12 measured cases on GaN and SiC, ten of this method's conduction edges were within about 0.8 eV, as often high as low. MgO's was about 3 eV too low, and that of an oxide of Al and Ti 1.5 eV too high. So a change in the barrier for electrons between insulators was no better than predicting none.", "caveats": ["By our own rule, a cell is partly crystallised if its cations' strongest Bragg peak is over half a perfect crystal's. Glassy ones have 0.15 to 0.4 of it, and some lie between.", "The hybrid's gaps of these glasses can miss those of real films by about 2 eV either way. Silica's is 9.9 eV against a measured 8.9 (Afanas'ev and Stesmans, 2000), and MgO's barriers on GaN are 2.3 eV for holes and 0.1 for electrons, against a measured 1.2 and 2.8 (Supardan and colleagues, 2019)."], "quench_ps": 13.8, "partly_crystallised": false, "strongest_bragg_peak_of_the_cations": 0.153, "barriers_ev": {"electrons": 4.138, "holes": 1.745}, "r2scan_gap_at_one_k_point_ev": 2.089, "largest_force_left_ev_angstrom": 0.087, "structure_from_learned_potential": {"lattice_angstrom": [[9.567, 5.524, 0.0], [-9.567, 5.524, 0.0], [0.0, 0.0, 48.296]], "sites_fractional": [["Ga", 0.0048, 0.5032, 0.5786], ["Ga", 0.1655, 0.8317, 0.5788], ["Ga", 0.9981, 0.9995, 0.5784], ["Ga", 0.1657, 0.3341, 0.5809], ["Ga", 0.334, 0.6707, 0.5798], ["Ga", 0.3253, 0.1634, 0.5839], ["Ga", 0.4987, 0.5011, 0.5821], ["Ga", 0.663, 0.8302, 0.5803], ["Ga", 0.4983, 0.0031, 0.5813], ["Ga", 0.6622, 0.3309, 0.5802], ["Ga", 0.8309, 0.6641, 0.582], ["Ga", 0.833, 0.1591, 0.5793], ["N", 0.168, 0.6671, 0.5656], ["N", 0.331, 0.0014, 0.5681], ["N", 0.165, 0.1691, 0.5672], ["N", 0.3329, 0.5015, 0.5684], ["N", 0.4982, 0.8377, 0.5673], ["N", 0.4943, 0.3307, 0.5689], ["N", 0.6657, 0.6639, 0.5674], ["N", 0.8286, 0.995, 0.5663], ["N", 0.6698, 0.1676, 0.568], ["N", 0.8332, 0.497, 0.5682], ["N", 0.9971, 0.83, 0.5679], ["N", 0.9961, 0.3304, 0.5677], ["Ga", 0.1674, 0.6669, 0.526], ["Ga", 0.3334, 0.001, 0.5275], ["Ga", 0.1675, 0.1675, 0.5272], ["Ga", 0.3337, 0.5002, 0.5275], ["Ga", 0.4998, 0.8343, 0.5271], ["Ga", 0.4983, 0.3328, 0.5279], ["Ga", 0.6665, 0.666, 0.5274], ["Ga", 0.8323, 0.999, 0.5264], ["Ga", 0.6671, 0.1667, 0.5271], ["Ga", 0.8331, 0.4997, 0.5273], ["Ga", 0.9991, 0.8322, 0.5271], ["Ga", 0.9996, 0.3327, 0.5269], ["N", 0.0, 0.5, 0.5139], ["N", 0.1667, 0.8333, 0.5139], ["N", 0.0, 0.0, 0.5139], ["N", 0.1667, 0.3333, 0.5139], ["N", 0.3333, 0.6667, 0.5139], ["N", 0.3333, 0.1667, 0.5139], ["N", 0.5, 0.5, 0.5139], ["N", 0.6667, 0.8333, 0.5139], ["N", 0.5, 0.0, 0.5139], ["N", 0.6667, 0.3333, 0.5139], ["N", 0.8333, 0.6667, 0.5139], ["N", 0.8333, 0.1667, 0.5139], ["Ga", 0.0, 0.5, 0.4734], ["Ga", 0.1667, 0.8333, 0.4734], ["Ga", 0.0, 0.0, 0.4734], ["Ga", 0.1667, 0.3333, 0.4734], ["Ga", 0.3333, 0.6667, 0.4734], ["Ga", 0.3333, 0.1667, 0.4734], ["Ga", 0.5, 0.5, 0.4734], ["Ga", 0.6667, 0.8333, 0.4734], ["Ga", 0.5, 0.0, 0.4734], ["Ga", 0.6667, 0.3333, 0.4734], ["Ga", 0.8333, 0.6667, 0.4734], ["Ga", 0.8333, 0.1667, 0.4734], ["N", 0.1667, 0.6667, 0.4601], ["N", 0.3333, 1.0, 0.4601], ["N", 0.1667, 0.1667, 0.4601], ["N", 0.3333, 0.5, 0.4601], ["N", 0.5, 0.8333, 0.4601], ["N", 0.5, 0.3333, 0.4601], ["N", 0.6667, 0.6667, 0.4601], ["N", 0.8333, 1.0, 0.4601], ["N", 0.6667, 0.1667, 0.4601], ["N", 0.8333, 0.5, 0.4601], ["N", 0.0, 0.8333, 0.4601], ["N", 1.0, 0.3333, 0.4601], ["Ga", 0.1667, 0.6667, 0.4196], ["Ga", 0.3333, 1.0, 0.4196], ["Ga", 0.1667, 0.1667, 0.4196], ["Ga", 0.3333, 0.5, 0.4196], ["Ga", 0.5, 0.8333, 0.4196], ["Ga", 0.5, 0.3333, 0.4196], ["Ga", 0.6667, 0.6667, 0.4196], ["Ga", 0.8333, 1.0, 0.4196], ["Ga", 0.6667, 0.1667, 0.4196], ["Ga", 0.8333, 0.5, 0.4196], ["Ga", 0.0, 0.8333, 0.4196], ["Ga", 1.0, 0.3333, 0.4196], ["N", 0.0, 0.5, 0.4064], ["N", 0.1667, 0.8333, 0.4064], ["N", 0.0, 0.0, 0.4064], ["N", 0.1667, 0.3333, 0.4064], ["N", 0.3333, 0.6667, 0.4064], ["N", 0.3333, 0.1667, 0.4064], ["N", 0.5, 0.5, 0.4064], ["N", 0.6667, 0.8333, 0.4064], ["N", 0.5, 0.0, 0.4064], ["N", 0.6667, 0.3333, 0.4064], ["N", 0.8333, 0.6667, 0.4064], ["N", 0.8333, 0.1667, 0.4064], ["Ga", 0.0, 0.5, 0.3658], ["Ga", 0.1667, 0.8333, 0.3658], ["Ga", 0.0, 0.0, 0.3658], ["Ga", 0.1667, 0.3333, 0.3658], ["Ga", 0.3333, 0.6667, 0.3658], ["Ga", 0.3333, 0.1667, 0.3658], ["Ga", 0.5, 0.5, 0.3658], ["Ga", 0.6667, 0.8333, 0.3658], ["Ga", 0.5, 0.0, 0.3658], ["Ga", 0.6667, 0.3333, 0.3658], ["Ga", 0.8333, 0.6667, 0.3658], ["Ga", 0.8333, 0.1667, 0.3658], ["N", 0.1667, 0.6667, 0.3526], ["N", 0.3333, 1.0, 0.3526], ["N", 0.1667, 0.1667, 0.3526], ["N", 0.3333, 0.5, 0.3526], ["N", 0.5, 0.8333, 0.3526], ["N", 0.5, 0.3333, 0.3526], ["N", 0.6667, 0.6667, 0.3526], ["N", 0.8333, 1.0, 0.3526], ["N", 0.6667, 0.1667, 0.3526], ["N", 0.8333, 0.5, 0.3526], ["N", 0.0, 0.8333, 0.3526], ["N", 1.0, 0.3333, 0.3526], ["H", 0.3333, 1.0, 0.3315], ["H", 0.1667, 0.1667, 0.3315], ["H", 0.3333, 0.5, 0.3315], ["H", 0.5, 0.8333, 0.3315], ["H", 0.6667, 0.6667, 0.3315], ["H", 0.6667, 0.1667, 0.3315], ["H", 0.8333, 0.5, 0.3315], ["H", 0.0, 0.8333, 0.3315], ["H", 1.0, 0.3333, 0.3315], ["Ga", 0.9976, 0.4998, 0.0034], ["Ga", 0.1585, 0.8257, 0.9994], ["Ga", 0.0037, 0.9938, 0.0001], ["Ga", 0.1701, 0.3348, 0.9985], ["Ga", 0.3366, 0.6684, 0.0003], ["Ga", 0.3348, 0.1624, 0.9988], ["Ga", 0.5027, 0.494, 0.0006], ["Ga", 0.6688, 0.8277, 0.0001], ["Ga", 0.4955, 0.9909, 0.0006], ["Ga", 0.6661, 0.3306, 0.0006], ["Ga", 0.8306, 0.6608, 0.0023], ["Ga", 0.8352, 0.1571, 0.9987], ["N", 0.1699, 0.6671, 0.0139], ["N", 0.3273, 0.9921, 0.0126], ["N", 0.1684, 0.1666, 0.0116], ["N", 0.3371, 0.5007, 0.0125], ["N", 0.5034, 0.8293, 0.0139], ["N", 0.4981, 0.3252, 0.0141], ["N", 0.6652, 0.6615, 0.0141], ["N", 0.8376, 0.9963, 0.0132], ["N", 0.6673, 0.1607, 0.011], ["N", 0.8297, 0.4926, 0.0155], ["N", 0.999, 0.829, 0.0146], ["N", 0.9984, 0.329, 0.0121], ["Ga", 0.1681, 0.6681, 0.0542], ["Ga", 0.332, 0.999, 0.0533], ["Ga", 0.1674, 0.167, 0.0529], ["Ga", 0.3341, 0.5003, 0.0533], ["Ga", 0.5007, 0.8325, 0.0539], ["Ga", 0.4996, 0.3321, 0.0539], ["Ga", 0.6663, 0.6661, 0.0541], ["Ga", 0.834, 0.9995, 0.0536], ["Ga", 0.6672, 0.1662, 0.053], ["Ga", 0.8324, 0.499, 0.0549], ["Ga", 0.0003, 0.8331, 0.0543], ["Ga", 0.9998, 0.332, 0.0533], ["N", 0.0, 0.5, 0.067], ["N", 0.1667, 0.8333, 0.067], ["N", 0.0, 0.0, 0.067], ["N", 0.1667, 0.3333, 0.067], ["N", 0.3333, 0.6667, 0.067], ["N", 0.3333, 0.1667, 0.067], ["N", 0.5, 0.5, 0.067], ["N", 0.6667, 0.8333, 0.067], ["N", 0.5, 0.0, 0.067], ["N", 0.6667, 0.3333, 0.067], ["N", 0.8333, 0.6667, 0.067], ["N", 0.8333, 0.1667, 0.067], ["Ga", 0.0, 0.5, 0.1076], ["Ga", 0.1667, 0.8333, 0.1076], ["Ga", 0.0, 0.0, 0.1076], ["Ga", 0.1667, 0.3333, 0.1076], ["Ga", 0.3333, 0.6667, 0.1076], ["Ga", 0.3333, 0.1667, 0.1076], ["Ga", 0.5, 0.5, 0.1076], ["Ga", 0.6667, 0.8333, 0.1076], ["Ga", 0.5, 0.0, 0.1076], ["Ga", 0.6667, 0.3333, 0.1076], ["Ga", 0.8333, 0.6667, 0.1076], ["Ga", 0.8333, 0.1667, 0.1076], ["N", 0.1667, 0.6667, 0.1208], ["N", 0.3333, 1.0, 0.1208], ["N", 0.1667, 0.1667, 0.1208], ["N", 0.3333, 0.5, 0.1208], ["N", 0.5, 0.8333, 0.1208], ["N", 0.5, 0.3333, 0.1208], ["N", 0.6667, 0.6667, 0.1208], ["N", 0.8333, 1.0, 0.1208], ["N", 0.6667, 0.1667, 0.1208], ["N", 0.8333, 0.5, 0.1208], ["N", 0.0, 0.8333, 0.1208], ["N", 1.0, 0.3333, 0.1208], ["Ga", 0.1667, 0.6667, 0.1613], ["Ga", 0.3333, 1.0, 0.1613], ["Ga", 0.1667, 0.1667, 0.1613], ["Ga", 0.3333, 0.5, 0.1613], ["Ga", 0.5, 0.8333, 0.1613], ["Ga", 0.5, 0.3333, 0.1613], ["Ga", 0.6667, 0.6667, 0.1613], ["Ga", 0.8333, 1.0, 0.1613], ["Ga", 0.6667, 0.1667, 0.1613], ["Ga", 0.8333, 0.5, 0.1613], ["Ga", 0.0, 0.8333, 0.1613], ["Ga", 1.0, 0.3333, 0.1613], ["N", 0.0, 0.5, 0.1746], ["N", 0.1667, 0.8333, 0.1746], ["N", 0.0, 0.0, 0.1746], ["N", 0.1667, 0.3333, 0.1746], ["N", 0.3333, 0.6667, 0.1746], ["N", 0.3333, 0.1667, 0.1746], ["N", 0.5, 0.5, 0.1746], ["N", 0.6667, 0.8333, 0.1746], ["N", 0.5, 0.0, 0.1746], ["N", 0.6667, 0.3333, 0.1746], ["N", 0.8333, 0.6667, 0.1746], ["N", 0.8333, 0.1667, 0.1746], ["Ga", 0.0, 0.5, 0.2151], ["Ga", 0.1667, 0.8333, 0.2151], ["Ga", 0.0, 0.0, 0.2151], ["Ga", 0.1667, 0.3333, 0.2151], ["Ga", 0.3333, 0.6667, 0.2151], ["Ga", 0.3333, 0.1667, 0.2151], ["Ga", 0.5, 0.5, 0.2151], ["Ga", 0.6667, 0.8333, 0.2151], ["Ga", 0.5, 0.0, 0.2151], ["Ga", 0.6667, 0.3333, 0.2151], ["Ga", 0.8333, 0.6667, 0.2151], ["Ga", 0.8333, 0.1667, 0.2151], ["N", 0.1667, 0.6667, 0.2284], ["N", 0.3333, 1.0, 0.2284], ["N", 0.1667, 0.1667, 0.2284], ["N", 0.3333, 0.5, 0.2284], ["N", 0.5, 0.8333, 0.2284], ["N", 0.5, 0.3333, 0.2284], ["N", 0.6667, 0.6667, 0.2284], ["N", 0.8333, 1.0, 0.2284], ["N", 0.6667, 0.1667, 0.2284], ["N", 0.8333, 0.5, 0.2284], ["N", 0.0, 0.8333, 0.2284], ["N", 1.0, 0.3333, 0.2284], ["H", 0.3333, 1.0, 0.2495], ["H", 0.1667, 0.1667, 0.2495], ["H", 0.3333, 0.5, 0.2495], ["H", 0.5, 0.8333, 0.2495], ["H", 0.6667, 0.6667, 0.2495], ["H", 0.6667, 0.1667, 0.2495], ["H", 0.8333, 0.5, 0.2495], ["H", 0.0, 0.8333, 0.2495], ["H", 1.0, 0.3333, 0.2495], ["O", 0.344, 0.0213, 0.8481], ["B", 0.0948, 0.9478, 0.8188], ["O", 0.2327, 0.2758, 0.6726], ["B", 0.2456, 0.5965, 0.7358], ["O", 0.3321, 0.8608, 0.7543], ["B", 0.621, 0.7489, 0.898], ["O", 0.4648, 0.0297, 0.6968], ["B", 0.7927, 0.1038, 0.8029], ["O", 0.2168, 0.7994, 0.8712], ["O", 0.1846, 0.3799, 0.9617], ["O", 0.4827, 0.9908, 0.8818], ["B", 0.0907, 0.1846, 0.8993], ["B", 0.788, 0.521, 0.8687], ["O", 0.9707, 0.0811, 0.6585], ["B", 0.8354, 0.2141, 0.6411], ["B", 0.4385, 0.9826, 0.9085], ["B", 0.2966, 0.5014, 0.8292], ["O", 0.415, 0.4322, 0.9023], ["O", 0.4628, 0.9451, 0.9642], ["B", 0.5537, 0.9614, 0.7966], ["O", 0.481, 0.0289, 0.8001], ["O", 0.7294, 0.8783, 0.9033], ["Hf", 0.7895, 0.3261, 0.7586], ["O", 0.3251, 0.684, 0.6192], ["B", 0.7058, 0.4835, 0.7036], ["B", 0.5803, 0.0588, 0.7117], ["O", 0.2003, 0.4588, 0.7317], ["B", 0.6206, 0.8693, 0.6952], ["B", 0.6855, 0.6872, 0.6927], ["O", 0.9587, 0.36, 0.7406], ["O", 0.3897, 0.8484, 0.9205], ["O", 0.842, 0.4734, 0.79], ["B", 0.1318, 0.9166, 0.7715], ["O", 0.8562, 0.6573, 0.8835], ["O", 0.6411, 0.9786, 0.7117], ["Hf", 0.6569, 0.4947, 0.6411], ["O", 0.4306, 0.089, 0.9206], ["O", 0.2797, 0.1435, 0.6201], ["O", 0.4171, 0.4887, 0.829], ["O", 0.953, 0.8253, 0.922], ["B", 0.3936, 0.8298, 0.9492], ["O", 0.2967, 0.6063, 0.8434], ["B", 0.1293, 0.7883, 0.6446], ["O", 0.5089, 0.7259, 0.8837], ["O", 0.9811, 0.0007, 0.6156], ["O", 0.3441, 0.3113, 0.7938], ["O", 0.1609, 0.7771, 0.6155], ["Hf", 0.1431, 0.5044, 0.9421], ["B", 0.5384, 0.3272, 0.8553], ["B", 0.0784, 0.3527, 0.7434], ["O", 0.1439, 0.0854, 0.8196], ["O", 0.0828, 0.2517, 0.7583], ["Hf", 0.1153, 0.2255, 0.7977], ["O", 0.4518, 0.223, 0.7156], ["B", 0.1915, 0.6659, 0.6275], ["O", 0.6303, 0.8095, 0.6167], ["Hf", 0.774, 0.3721, 0.9188], ["O", 0.1935, 0.9916, 0.9297], ["B", 0.844, 0.5103, 0.8149], ["O", 0.707, 0.1847, 0.6492], ["O", 0.1014, 0.8734, 0.8409], ["O", 0.5169, 0.336, 0.8233], ["Hf", 0.3223, 0.7002, 0.8788], ["O", 0.3228, 0.5314, 0.6665], ["O", 0.0162, 0.5534, 0.9663], ["O", 0.9823, 0.1143, 0.913], ["O", 0.7201, 0.1697, 0.9246], ["B", 0.5954, 0.4179, 0.952], ["O", 0.246, 0.047, 0.7707], ["O", 0.519, 0.8564, 0.7773], ["O", 0.0928, 0.7938, 0.9597], ["O", 0.1025, 0.82, 0.7506], ["B", 0.346, 0.327, 0.8842], ["O", 0.8502, 0.1233, 0.9593], ["O", 0.6391, 0.1748, 0.7287], ["O", 0.6099, 0.424, 0.9225], ["B", 0.0611, 0.3977, 0.6281], ["O", 0.133, 0.339, 0.6186], ["Hf", 0.4185, 0.1638, 0.7916], ["O", 0.9391, 0.3439, 0.9342], ["Hf", 0.1617, 0.0777, 0.6531], ["O", 0.6681, 0.3549, 0.962], ["B", 0.4674, 0.0794, 0.8628], ["O", 0.2942, 0.0783, 0.6805], ["B", 0.6109, 0.1744, 0.6294], ["B", 0.1965, 0.7787, 0.7451], ["B", 0.8372, 0.2049, 0.9391], ["B", 0.914, 0.6962, 0.9084], ["O", 0.6325, 0.3069, 0.62], ["B", 0.9304, 0.0633, 0.6324], ["B", 0.0702, 0.8983, 0.9439], ["O", 0.1788, 0.4038, 0.8163], ["O", 0.7783, 0.1887, 0.7835], ["B", 0.9657, 0.646, 0.9556], ["O", 0.6892, 0.8287, 0.963], ["O", 0.5568, 0.2631, 0.7625], ["O", 0.5021, 0.5095, 0.6209], ["O", 0.2053, 0.5495, 0.9045], ["O", 0.3806, 0.6791, 0.7452], ["O", 0.6315, 0.6386, 0.6661], ["O", 0.0813, 0.8671, 0.6536], ["B", 0.4261, 0.3856, 0.8156], ["O", 0.8121, 0.6182, 0.6188], ["O", 0.6706, 0.9927, 0.8121], ["B", 0.275, 0.4025, 0.6702], ["O", 0.6908, 0.8022, 0.7036], ["O", 0.1646, 0.6934, 0.6551], ["O", 0.6334, 0.6403, 0.91], ["O", 0.0107, 0.9663, 0.9617], ["O", 0.8209, 0.4235, 0.8817], ["O", 0.85, 0.5508, 0.8392], ["O", 0.938, 0.6042, 0.9254], ["B", 0.4004, 0.111, 0.6976], ["B", 0.2195, 0.8962, 0.8542], ["O", 0.3965, 0.2785, 0.8656], ["O", 0.5245, 0.4716, 0.9637], ["Hf", 0.8372, 0.9334, 0.9372], ["O", 0.6907, 0.4331, 0.6776], ["O", 0.7306, 0.6163, 0.7085], ["O", 0.1574, 0.651, 0.7336], ["O", 0.3622, 0.1582, 0.9617], ["O", 0.0773, 0.5239, 0.6166], ["O", 0.6375, 0.4606, 0.8668], ["O", 0.848, 0.1236, 0.621], ["O", 0.9193, 0.1308, 0.811], ["O", 0.5675, 0.2137, 0.8598], ["O", 0.519, 0.0534, 0.618], ["Hf", 0.4941, 0.6897, 0.6435], ["B", 0.5684, 0.2618, 0.7319], ["B", 0.4137, 0.8011, 0.7588], ["O", 0.5389, 0.8282, 0.6725], ["B", 0.3266, 0.0779, 0.9389], ["O", 0.8453, 0.6387, 0.9659], ["O", 0.0454, 0.8723, 0.7941], ["O", 0.9518, 0.3374, 0.6467], ["B", 0.5554, 0.5017, 0.9079], ["O", 0.1968, 0.261, 0.885], ["O", 0.3214, 0.693, 0.9601], ["O", 0.6929, 0.4061, 0.7271]]}, "structure_after_r2scan": {"lattice_angstrom": [[9.567, 5.524, 0.0], [-9.567, 5.524, 0.0], [0.0, 0.0, 48.296]], "sites_fractional": [["Ga", 0.0075, 0.5054, 0.5792], ["Ga", 0.1683, 0.8338, 0.5792], ["Ga", 0.0006, 0.0009, 0.5786], ["Ga", 0.169, 0.3363, 0.5814], ["Ga", 0.3371, 0.6723, 0.5803], ["Ga", 0.3285, 0.1669, 0.5837], ["Ga", 0.5021, 0.5034, 0.5829], ["Ga", 0.6657, 0.8324, 0.5806], ["Ga", 0.5007, 0.0052, 0.5818], ["Ga", 0.6653, 0.3327, 0.5806], ["Ga", 0.8339, 0.6664, 0.5821], ["Ga", 0.8361, 0.1606, 0.5798], ["N", 0.1705, 0.6689, 0.5659], ["N", 0.3335, 0.0038, 0.5683], ["N", 0.167, 0.1711, 0.5673], ["N", 0.3361, 0.5035, 0.5686], ["N", 0.5004, 0.8395, 0.5676], ["N", 0.4982, 0.3336, 0.569], ["N", 0.6683, 0.6659, 0.5676], ["N", 0.8312, 0.9969, 0.5663], ["N", 0.6724, 0.1691, 0.5681], ["N", 0.8358, 0.4986, 0.5683], ["N", 0.0002, 0.8319, 0.5679], ["N", 0.9991, 0.3328, 0.568], ["Ga", 0.1677, 0.6672, 0.5263], ["Ga", 0.3338, 0.0014, 0.5277], ["Ga", 0.1677, 0.1679, 0.5273], ["Ga", 0.3342, 0.5005, 0.5277], ["Ga", 0.5, 0.8346, 0.5274], ["Ga", 0.4987, 0.3333, 0.5281], ["Ga", 0.6667, 0.6662, 0.5276], ["Ga", 0.8325, 0.9991, 0.5265], ["Ga", 0.6674, 0.1669, 0.5273], ["Ga", 0.8335, 0.4999, 0.5275], ["Ga", 0.9995, 0.8324, 0.5272], ["Ga", 1.0, 0.333, 0.5272], ["N", 0.0, 0.5, 0.5139], ["N", 0.1667, 0.8333, 0.5139], ["N", 0.0, 0.0, 0.5139], ["N", 0.1667, 0.3333, 0.5139], ["N", 0.3333, 0.6667, 0.5139], ["N", 0.3333, 0.1667, 0.5139], ["N", 0.5, 0.5, 0.5139], ["N", 0.6667, 0.8333, 0.5139], ["N", 0.5, 0.0, 0.5139], ["N", 0.6667, 0.3333, 0.5139], ["N", 0.8333, 0.6667, 0.5139], ["N", 0.8333, 0.1667, 0.5139], ["Ga", 0.0, 0.5, 0.4734], ["Ga", 0.1667, 0.8333, 0.4734], ["Ga", 0.0, 0.0, 0.4734], ["Ga", 0.1667, 0.3333, 0.4734], ["Ga", 0.3333, 0.6667, 0.4734], ["Ga", 0.3333, 0.1667, 0.4734], ["Ga", 0.5, 0.5, 0.4734], ["Ga", 0.6667, 0.8333, 0.4734], ["Ga", 0.5, 0.0, 0.4734], ["Ga", 0.6667, 0.3333, 0.4734], ["Ga", 0.8333, 0.6667, 0.4734], ["Ga", 0.8333, 0.1667, 0.4734], ["N", 0.1667, 0.6667, 0.4601], ["N", 0.3333, 1.0, 0.4601], ["N", 0.1667, 0.1667, 0.4601], ["N", 0.3333, 0.5, 0.4601], ["N", 0.5, 0.8333, 0.4601], ["N", 0.5, 0.3333, 0.4601], ["N", 0.6667, 0.6667, 0.4601], ["N", 0.8333, 1.0, 0.4601], ["N", 0.6667, 0.1667, 0.4601], ["N", 0.8333, 0.5, 0.4601], ["N", 0.0, 0.8333, 0.4601], ["N", 1.0, 0.3333, 0.4601], ["Ga", 0.1667, 0.6667, 0.4196], ["Ga", 0.3333, 1.0, 0.4196], ["Ga", 0.1667, 0.1667, 0.4196], ["Ga", 0.3333, 0.5, 0.4196], ["Ga", 0.5, 0.8333, 0.4196], ["Ga", 0.5, 0.3333, 0.4196], ["Ga", 0.6667, 0.6667, 0.4196], ["Ga", 0.8333, 1.0, 0.4196], ["Ga", 0.6667, 0.1667, 0.4196], ["Ga", 0.8333, 0.5, 0.4196], ["Ga", 0.0, 0.8333, 0.4196], ["Ga", 1.0, 0.3333, 0.4196], ["N", 0.0, 0.5, 0.4064], ["N", 0.1667, 0.8333, 0.4064], ["N", 0.0, 0.0, 0.4064], ["N", 0.1667, 0.3333, 0.4064], ["N", 0.3333, 0.6667, 0.4064], ["N", 0.3333, 0.1667, 0.4064], ["N", 0.5, 0.5, 0.4064], ["N", 0.6667, 0.8333, 0.4064], ["N", 0.5, 0.0, 0.4064], ["N", 0.6667, 0.3333, 0.4064], ["N", 0.8333, 0.6667, 0.4064], ["N", 0.8333, 0.1667, 0.4064], ["Ga", 0.0, 0.5, 0.3658], ["Ga", 0.1667, 0.8333, 0.3658], ["Ga", 0.0, 0.0, 0.3658], ["Ga", 0.1667, 0.3333, 0.3658], ["Ga", 0.3333, 0.6667, 0.3658], ["Ga", 0.3333, 0.1667, 0.3658], ["Ga", 0.5, 0.5, 0.3658], ["Ga", 0.6667, 0.8333, 0.3658], ["Ga", 0.5, 0.0, 0.3658], ["Ga", 0.6667, 0.3333, 0.3658], ["Ga", 0.8333, 0.6667, 0.3658], ["Ga", 0.8333, 0.1667, 0.3658], ["N", 0.1667, 0.6667, 0.3526], ["N", 0.3333, 1.0, 0.3526], ["N", 0.1667, 0.1667, 0.3526], ["N", 0.3333, 0.5, 0.3526], ["N", 0.5, 0.8333, 0.3526], ["N", 0.5, 0.3333, 0.3526], ["N", 0.6667, 0.6667, 0.3526], ["N", 0.8333, 1.0, 0.3526], ["N", 0.6667, 0.1667, 0.3526], ["N", 0.8333, 0.5, 0.3526], ["N", 0.0, 0.8333, 0.3526], ["N", 1.0, 0.3333, 0.3526], ["H", 0.3333, 1.0, 0.3315], ["H", 0.1667, 0.1667, 0.3315], ["H", 0.3333, 0.5, 0.3315], ["H", 0.5, 0.8333, 0.3315], ["H", 0.6667, 0.6667, 0.3315], ["H", 0.6667, 0.1667, 0.3315], ["H", 0.8333, 0.5, 0.3315], ["H", 0.0, 0.8333, 0.3315], ["H", 1.0, 0.3333, 0.3315], ["Ga", 0.9964, 0.5032, 0.003], ["Ga", 0.1575, 0.8291, 0.9991], ["Ga", 0.0016, 0.9969, 0.0002], ["Ga", 0.1692, 0.3381, 0.9982], ["Ga", 0.3358, 0.6717, 0.9998], ["Ga", 0.3334, 0.1654, 0.9991], ["Ga", 0.5021, 0.4974, 0.9998], ["Ga", 0.6672, 0.8301, 0.0004], ["Ga", 0.4947, 0.9939, 0.0001], ["Ga", 0.6643, 0.3345, 0.9996], ["Ga", 0.8297, 0.6642, 0.0023], ["Ga", 0.8335, 0.1606, 0.9986], ["N", 0.169, 0.6699, 0.0137], ["N", 0.3269, 0.9949, 0.0125], ["N", 0.1671, 0.1696, 0.0118], ["N", 0.3367, 0.5041, 0.0122], ["N", 0.5017, 0.8322, 0.0138], ["N", 0.4976, 0.3288, 0.0139], ["N", 0.6643, 0.6639, 0.0142], ["N", 0.8361, 0.9997, 0.0133], ["N", 0.6657, 0.1644, 0.0108], ["N", 0.8284, 0.495, 0.0152], ["N", 0.9985, 0.8322, 0.0147], ["N", 0.9975, 0.3325, 0.0119], ["Ga", 0.168, 0.6684, 0.054], ["Ga", 0.3318, 0.9992, 0.0532], ["Ga", 0.1671, 0.1675, 0.0529], ["Ga", 0.3343, 0.5009, 0.0531], ["Ga", 0.5002, 0.8328, 0.0538], ["Ga", 0.4997, 0.3328, 0.0537], ["Ga", 0.666, 0.6662, 0.054], ["Ga", 0.8339, 1.0, 0.0535], ["Ga", 0.6669, 0.1668, 0.0527], ["Ga", 0.8321, 0.499, 0.0546], ["Ga", 0.0003, 0.8335, 0.0543], ["Ga", 0.9996, 0.3325, 0.0531], ["N", 0.0, 0.5, 0.067], ["N", 0.1667, 0.8333, 0.067], ["N", 0.0, 0.0, 0.067], ["N", 0.1667, 0.3333, 0.067], ["N", 0.3333, 0.6667, 0.067], ["N", 0.3333, 0.1667, 0.067], ["N", 0.5, 0.5, 0.067], ["N", 0.6667, 0.8333, 0.067], ["N", 0.5, 0.0, 0.067], ["N", 0.6667, 0.3333, 0.067], ["N", 0.8333, 0.6667, 0.067], ["N", 0.8333, 0.1667, 0.067], ["Ga", 0.0, 0.5, 0.1076], ["Ga", 0.1667, 0.8333, 0.1076], ["Ga", 0.0, 0.0, 0.1076], ["Ga", 0.1667, 0.3333, 0.1076], ["Ga", 0.3333, 0.6667, 0.1076], ["Ga", 0.3333, 0.1667, 0.1076], ["Ga", 0.5, 0.5, 0.1076], ["Ga", 0.6667, 0.8333, 0.1076], ["Ga", 0.5, 0.0, 0.1076], ["Ga", 0.6667, 0.3333, 0.1076], ["Ga", 0.8333, 0.6667, 0.1076], ["Ga", 0.8333, 0.1667, 0.1076], ["N", 0.1667, 0.6667, 0.1208], ["N", 0.3333, 1.0, 0.1208], ["N", 0.1667, 0.1667, 0.1208], ["N", 0.3333, 0.5, 0.1208], ["N", 0.5, 0.8333, 0.1208], ["N", 0.5, 0.3333, 0.1208], ["N", 0.6667, 0.6667, 0.1208], ["N", 0.8333, 1.0, 0.1208], ["N", 0.6667, 0.1667, 0.1208], ["N", 0.8333, 0.5, 0.1208], ["N", 0.0, 0.8333, 0.1208], ["N", 1.0, 0.3333, 0.1208], ["Ga", 0.1667, 0.6667, 0.1613], ["Ga", 0.3333, 1.0, 0.1613], ["Ga", 0.1667, 0.1667, 0.1613], ["Ga", 0.3333, 0.5, 0.1613], ["Ga", 0.5, 0.8333, 0.1613], ["Ga", 0.5, 0.3333, 0.1613], ["Ga", 0.6667, 0.6667, 0.1613], ["Ga", 0.8333, 1.0, 0.1613], ["Ga", 0.6667, 0.1667, 0.1613], ["Ga", 0.8333, 0.5, 0.1613], ["Ga", 0.0, 0.8333, 0.1613], ["Ga", 1.0, 0.3333, 0.1613], ["N", 0.0, 0.5, 0.1746], ["N", 0.1667, 0.8333, 0.1746], ["N", 0.0, 0.0, 0.1746], ["N", 0.1667, 0.3333, 0.1746], ["N", 0.3333, 0.6667, 0.1746], ["N", 0.3333, 0.1667, 0.1746], ["N", 0.5, 0.5, 0.1746], ["N", 0.6667, 0.8333, 0.1746], ["N", 0.5, 0.0, 0.1746], ["N", 0.6667, 0.3333, 0.1746], ["N", 0.8333, 0.6667, 0.1746], ["N", 0.8333, 0.1667, 0.1746], ["Ga", 0.0, 0.5, 0.2151], ["Ga", 0.1667, 0.8333, 0.2151], ["Ga", 0.0, 0.0, 0.2151], ["Ga", 0.1667, 0.3333, 0.2151], ["Ga", 0.3333, 0.6667, 0.2151], ["Ga", 0.3333, 0.1667, 0.2151], ["Ga", 0.5, 0.5, 0.2151], ["Ga", 0.6667, 0.8333, 0.2151], ["Ga", 0.5, 0.0, 0.2151], ["Ga", 0.6667, 0.3333, 0.2151], ["Ga", 0.8333, 0.6667, 0.2151], ["Ga", 0.8333, 0.1667, 0.2151], ["N", 0.1667, 0.6667, 0.2284], ["N", 0.3333, 1.0, 0.2284], ["N", 0.1667, 0.1667, 0.2284], ["N", 0.3333, 0.5, 0.2284], ["N", 0.5, 0.8333, 0.2284], ["N", 0.5, 0.3333, 0.2284], ["N", 0.6667, 0.6667, 0.2284], ["N", 0.8333, 1.0, 0.2284], ["N", 0.6667, 0.1667, 0.2284], ["N", 0.8333, 0.5, 0.2284], ["N", 0.0, 0.8333, 0.2284], ["N", 1.0, 0.3333, 0.2284], ["H", 0.3333, 1.0, 0.2495], ["H", 0.1667, 0.1667, 0.2495], ["H", 0.3333, 0.5, 0.2495], ["H", 0.5, 0.8333, 0.2495], ["H", 0.6667, 0.6667, 0.2495], ["H", 0.6667, 0.1667, 0.2495], ["H", 0.8333, 0.5, 0.2495], ["H", 0.0, 0.8333, 0.2495], ["H", 1.0, 0.3333, 0.2495], ["O", 0.3412, 0.0303, 0.8452], ["B", 0.1314, 0.9454, 0.8043], ["O", 0.2312, 0.2854, 0.6756], ["B", 0.2706, 0.6081, 0.7331], ["O", 0.363, 0.8728, 0.7516], ["B", 0.61, 0.7519, 0.8966], ["O", 0.4897, 0.0513, 0.6974], ["B", 0.8128, 0.1145, 0.8021], ["O", 0.2071, 0.8028, 0.8658], ["O", 0.182, 0.3869, 0.9618], ["O", 0.4668, 0.9962, 0.8813], ["B", 0.0776, 0.1955, 0.9002], ["B", 0.7762, 0.5356, 0.8702], ["O", 0.9832, 0.0894, 0.6584], ["B", 0.8435, 0.2179, 0.6412], ["B", 0.4266, 0.9877, 0.9083], ["B", 0.2926, 0.5039, 0.8286], ["O", 0.4124, 0.4327, 0.9016], ["O", 0.4621, 0.95, 0.9636], ["B", 0.5618, 0.9752, 0.7984], ["O", 0.4981, 0.0532, 0.7989], ["O", 0.7129, 0.8828, 0.9042], ["Hf", 0.81, 0.3483, 0.761], ["O", 0.332, 0.6875, 0.6194], ["B", 0.7332, 0.5025, 0.7035], ["B", 0.6024, 0.0767, 0.7131], ["O", 0.2152, 0.4691, 0.7275], ["B", 0.6394, 0.8848, 0.6957], ["B", 0.7052, 0.7024, 0.6925], ["O", 0.9875, 0.3998, 0.7439], ["O", 0.3774, 0.8535, 0.9201], ["O", 0.8457, 0.4929, 0.7922], ["B", 0.183, 0.948, 0.7565], ["O", 0.8514, 0.6703, 0.8838], ["O", 0.6599, 0.993, 0.7126], ["Hf", 0.6675, 0.5026, 0.6415], ["O", 0.4218, 0.0943, 0.9209], ["O", 0.2886, 0.1598, 0.6201], ["O", 0.4212, 0.5077, 0.8276], ["O", 0.9466, 0.8329, 0.9224], ["B", 0.3886, 0.8352, 0.9486], ["O", 0.2803, 0.6014, 0.8431], ["B", 0.148, 0.8016, 0.6455], ["O", 0.498, 0.7336, 0.8822], ["O", 0.9848, 0.9996, 0.6156], ["O", 0.3647, 0.3369, 0.7916], ["O", 0.1706, 0.785, 0.616], ["Hf", 0.141, 0.5109, 0.9418], ["B", 0.5152, 0.3338, 0.8558], ["B", 0.0979, 0.3757, 0.7424], ["O", 0.1904, 0.0871, 0.807], ["O", 0.0992, 0.2699, 0.7565], ["Hf", 0.1315, 0.231, 0.7942], ["O", 0.4858, 0.2521, 0.7145], ["B", 0.1997, 0.6722, 0.6278], ["O", 0.6378, 0.8176, 0.617], ["Hf", 0.771, 0.3806, 0.919], ["O", 0.1855, 0.002, 0.9298], ["B", 0.8286, 0.5243, 0.8164], ["O", 0.714, 0.1866, 0.6489], ["O", 0.1243, 0.8624, 0.8259], ["O", 0.5237, 0.357, 0.8249], ["Hf", 0.3114, 0.705, 0.8774], ["O", 0.3383, 0.5427, 0.6681], ["O", 0.0153, 0.5615, 0.966], ["O", 0.9693, 0.1201, 0.9132], ["O", 0.7182, 0.1781, 0.9238], ["B", 0.5942, 0.4292, 0.9502], ["O", 0.2939, 0.0791, 0.7586], ["O", 0.5067, 0.848, 0.7847], ["O", 0.09, 0.8028, 0.9595], ["O", 0.1637, 0.865, 0.7333], ["B", 0.3308, 0.3357, 0.8835], ["O", 0.8413, 0.1276, 0.9594], ["O", 0.6618, 0.1915, 0.7304], ["O", 0.6132, 0.4343, 0.9212], ["B", 0.0676, 0.4037, 0.6286], ["O", 0.1415, 0.3472, 0.6191], ["Hf", 0.4252, 0.18, 0.7889], ["O", 0.9374, 0.3502, 0.9345], ["Hf", 0.1826, 0.0961, 0.6542], ["O", 0.6657, 0.3635, 0.9611], ["B", 0.4533, 0.0879, 0.863], ["O", 0.337, 0.1175, 0.6777], ["B", 0.617, 0.1791, 0.6296], ["B", 0.2481, 0.8087, 0.7341], ["B", 0.8335, 0.2116, 0.9389], ["B", 0.9094, 0.7059, 0.9089], ["O", 0.6412, 0.3132, 0.6203], ["B", 0.941, 0.0674, 0.6325], ["B", 0.0638, 0.9071, 0.9442], ["O", 0.1785, 0.3956, 0.8163], ["O", 0.8103, 0.2165, 0.7858], ["B", 0.9648, 0.6545, 0.9554], ["O", 0.6827, 0.8299, 0.9635], ["O", 0.5803, 0.2903, 0.7626], ["O", 0.5109, 0.5165, 0.6215], ["O", 0.197, 0.559, 0.904], ["O", 0.3766, 0.6663, 0.7526], ["O", 0.6451, 0.65, 0.6664], ["O", 0.1097, 0.8876, 0.6551], ["B", 0.4372, 0.4076, 0.8147], ["O", 0.8206, 0.6245, 0.6189], ["O", 0.6863, 0.0118, 0.8116], ["B", 0.2825, 0.4136, 0.6729], ["O", 0.7107, 0.8176, 0.7036], ["O", 0.1781, 0.7026, 0.6555], ["O", 0.6273, 0.6443, 0.9059], ["O", 0.0022, 0.9713, 0.962], ["O", 0.8062, 0.4345, 0.8814], ["O", 0.8128, 0.5603, 0.84], ["O", 0.9363, 0.614, 0.925], ["B", 0.4343, 0.1404, 0.6967], ["B", 0.2225, 0.8964, 0.8466], ["O", 0.3708, 0.2873, 0.8625], ["O", 0.5239, 0.4808, 0.9629], ["Hf", 0.8256, 0.9364, 0.9371], ["O", 0.7135, 0.4498, 0.6775], ["O", 0.7554, 0.635, 0.7081], ["O", 0.216, 0.6846, 0.7217], ["O", 0.3564, 0.1636, 0.9621], ["O", 0.0825, 0.5297, 0.6171], ["O", 0.6132, 0.4721, 0.8717], ["O", 0.8582, 0.1292, 0.6211], ["O", 0.9352, 0.119, 0.8072], ["O", 0.5467, 0.2259, 0.8632], ["O", 0.521, 0.0595, 0.6182], ["Hf", 0.5059, 0.7005, 0.6447], ["B", 0.5967, 0.2855, 0.7323], ["B", 0.4179, 0.7971, 0.7631], ["O", 0.5552, 0.8418, 0.6732], ["B", 0.3191, 0.0857, 0.939], ["O", 0.8438, 0.6448, 0.9659], ["O", 0.0921, 0.8847, 0.7784], ["O", 0.9584, 0.3417, 0.6471], ["B", 0.562, 0.5025, 0.8997], ["O", 0.1831, 0.277, 0.8861], ["O", 0.3178, 0.6989, 0.9598], ["O", 0.7258, 0.427, 0.7269]]}, "definitions": "The barrier for holes is the channel's valence edge less the insulator's, and that for electrons is the insulator's conduction edge less the channel's. By our own rule, the glass's valence edge passes over one filled level for every 20 anions, which in oxides usually puts it 0.2 to 0.7 eV under the highest, and with nitrogen can put it further. Its conduction edge passes over up to as many empty levels that are spread over fewer than ten atoms.", "run_times": ["r²SCAN and HSE06 on the channel's crystal (4 atoms): 11 s on 16 vCPUs (Intel Xeon).", "melt, quench and vibrations of the glass with PET-MAD, 6 runs (117 atoms): 2,475 to 3,810 s each on 4 vCPUs (AMD EPYC).", "r²SCAN relaxation of the glass in the DFT code, 6 runs (117 atoms): 193 to 796 s each on 16 vCPUs (AMD EPYC).", "levels of the glass in the DFT code, once with HSE06 and twice with dielectric-dependent PBE0, 6 runs (117 atoms): 282 to 565 s each on 16 vCPUs (AMD EPYC, Intel Xeon).", "melt and quench of the insulator on the channel with PET-MAD, 10 runs (307 atoms): 824 to 2,450 s each on 16 vCPUs (AMD EPYC, Intel Xeon).", "r²SCAN relaxation of the stack in the DFT code, 10 runs (397 atoms): 597 to 1,536 s each on 16 vCPUs (Intel Xeon)."]}